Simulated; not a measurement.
{"formula": "Ca2Cu4GaSi3", "space_group": "P-4m2", "property": "orbital make-up of the electronic states", "method": {"name": "r²SCAN, with Löwdin's projections of the states", "program": "our DFT code", "known_error": "In our tests on 61 crystals, our DFT code and VASP agreed within 0.05 eV on a centre and 1 point on a share nine times in ten, but another choice of orbitals often changes a share by 10 to 60% of itself, and typically moves a centre by 0.1 eV, or by 0.3 for an early metal's d and 0.7 for a metal's p."}, "notes": ["Our DFT code projects the states on free atoms' orbitals, made orthogonal by Löwdin's method, and our own script averages over energy, so counts and shares are approximate.", "A shell's centre is the mean energy of the middle 80% of its filled states, over all its element's atoms, and its marks are the means around their 10% and 90% points. Its count includes its share of the bonds, so a formally empty shell has one too.", "Energies are from the Fermi level, and states are counted down to −12 eV, or −17 for Ga 4s, Ga 4p and Si 3p. A shell may have gaps between its marks, so its centre is a mean and needn't be a level. Weight in a distant band can pull a mark far out, and the centre too.", "Densities of states are of both spins, and are converged to about 5%, except beside narrow peaks and in dips. Those at the Fermi level are averaged over about 0.1 eV, so beside a steep edge they take in its tail.", "The rest of the states lies in shells that aren't named, such as most elements' outer s, or in no orbital, as between the atoms. Most metals' empty p shells aren't projected on, so their neighbours' counts and shares take in part of that weight.", "The empty d shell of Ca is projected on for the shares, and not for the counts.", "The d shell of Ca is wide enough to take in part of the neighbours' states, so its weight at the Fermi level can be too high."], "values": {"filled_shells": {"Cu 3d": {"electrons_per_atom": 9.7, "centre_eV": -3.67, "lower_mark_eV": -4.6, "upper_mark_eV": -2.6}, "Ga 4s": {"electrons_per_atom": 1.3, "centre_eV": -6.6, "lower_mark_eV": -10.2, "upper_mark_eV": -1.8}, "Ga 4p": {"electrons_per_atom": 2.6, "centre_eV": -3.42, "lower_mark_eV": -8.7, "upper_mark_eV": -0.6}, "Si 3p": {"electrons_per_atom": 3.5, "centre_eV": -3.0, "lower_mark_eV": -5.8, "upper_mark_eV": -0.5}}, "states_at_the_fermi_level_per_eV_per_atom": 0.36, "mean_states_per_eV_per_atom_in_ranges_from_the_fermi_level": {"−1.5 to 0 eV": 0.45, "−0.3 to 0 eV": 0.38, "0 to 0.3 eV": 0.34, "0 to 1.5 eV": 0.28}, "shares_at_the_fermi_level_percent": {"Si 3p": 42, "Ca 3d": 18, "Cu 3d": 15, "Ga 4p": 10, "Ga 4s": 2, "the rest": 13}, "states_at_the_fermi_level_per_eV_per_atom_of_its_element": {"Ca 3d": 0.32, "Cu 3d": 0.13, "Ga 4s": 0.073, "Ga 4p": 0.35, "Si 3p": 0.49}}, "structure": {"cell": {"a": 4.016, "c": 10.077}, "sites": [["Ca", "2g", 0, 0.5, 0.244], ["Cu", "1a", 0, 0, 0], ["Cu", "1b", 0.5, 0.5, 0], ["Cu", "2g", 0, 0.5, 0.6378], ["Ga", "1c", 0.5, 0.5, 0.5], ["Si", "1d", 0, 0, 0.5], ["Si", "2g", 0, 0.5, 0.872]], "relaxed_in": "r²SCAN", "starting_structure": "a calculated one from the Alexandria database"}, "ground_state": {"method": "r²SCAN", "program": "our DFT code", "energy_above_hull_meV_per_atom": 30, "magnetic_order": "none"}, "notes_on_the_results": {"notes": ["Within 1.5 eV of the Fermi level the density of states, per eV and atom and averaged over about 0.1 eV, is highest (0.52) at −1.10 eV. Within 1.5 eV of the Fermi level it is lowest (0.18) at +1.40 eV."]}, "run_times": {"this_property": ["Our DFT code, r²SCAN single point with density of states, 2 runs (10 atoms, 324 k-points, 1,792-point k-mesh for the density of states): 13 to 27 s each on 16 vCPUs.", "Of these, the runs added for the analysis of the shells (methods run: r²SCAN) used 3.5 vCPU-minutes.", "Of these, the runs added for the analysis of the Fermi level (methods run: r²SCAN) used 7.2 vCPU-minutes.", "A calculation may also rest on runs that weren't added for it."]}}